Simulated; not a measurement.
{"material": "amorphous SiO₂/largely crystalline HfO₂ with an oxide layer of 75% In and 25% Ho", "family": "dipole layers between amorphous silica and largely crystalline hafnia", "design": {"dopant": "Ho", "codopant": "In", "share": 75}, "added_cations_1e14_per_cm2": {"Ho": 1.81, "In": 5.44}, "method": "Learned potentials made this structure. NEP89 quenched the two films, and PET-MAD relaxed them, and then, with every mass set to 25 u, melted the middle of the stack at 5000 K, held it at 3200 K for 4.5 ps, cooled it to 1400 K in 9 ps and then to 100 K, and relaxed it. r²SCAN in our DFT code at 500 eV (PAW, Γ point, dipole correction) then relaxed it for up to 12 steps, towards 0.12 eV/Å. Atoms tagged 0 stayed where the potentials put them, and those tagged 2 moved as one body. The undoped stacks' and crystalline oxides' values were calculated beforehand in our DFT code, with the same PAW files. A threshold shift is the vacuum step of a blank, which is the same stack with a layer of HfO₂, less this stack's. The learned potential is poor for open 4f shells, so it melted Y in place of Ho, and only the DFT relaxation tells the two apart. There Ho is trivalent, with its 4f electrons held in the core, so their levels are left out of the gap.", "check_against_measurements": "This method missed its check: for six elements, differences between mean shifts were 0.32 V off, where 0.25 was allowed and predicting no change gives 0.44. That supports a large change's direction, and not its size. The other quantities are unchecked. No measured shift was compared for Ho. No measured shift was compared for In.", "limits": "There is no silicon channel, gate metal or fixed charge, and the layer was put at the interface by hand. The potentials have no explicit long-range electrostatics. PET-MAD's energies favour large dipoles more than r²SCAN's do, so it probably exaggerates differences between layers. The slab's free faces can set its gap. The melt's height is fixed by an assumed volume for each oxide, which the added thickness mostly repeats.", "note": "This is one small glass. Its step scatters from glass to glass by 0.6 to 1.2 V, depending on the layer, so only the mean of many is a prediction. A state's shares are as our DFT code divides it among the atoms, and another division would give other shares.", "caution": "Some of these results are doubtful; see the notes after them.", "zero_of_the_shifts": "The blank only adds HfO₂ to HfO₂, which should shift nothing, yet its vacuum step lies 0.26 ± 0.05 V from that of the stack with no layer, for an unknown cause. So the zero of these shifts is unsure by about that much, and those from the blank were mostly more negative than the measured ones. This layer's mean shift is negative from the blank and positive from the stack with no layer, so the calculation doesn't show which way it moves a threshold.", "threshold_shift_of_all_cells_V": {"mean": -0.193, "standard_error": 0.067, "cells": 126, "mean_from_the_stack_with_no_layer": 0.059}, "r2SCAN": {"vacuum_step_hafnia_less_silica_eV": -0.961, "slab_gap_eV": 1.0, "highest_filled_state_shares": {"Si": 0.07, "O": 0.93, "Hf": 0.0, "Ho": 0.0, "In": 0.0}, "lowest_empty_state_shares": {"Si": 0.04, "O": 0.49, "Hf": 0.01, "Ho": 0.01, "In": 0.45}, "threshold_shift_V": -0.905, "largest_force_left_eV_per_angstrom": 0.193, "dopants": {"Ho": {"effective_coordination_number": 5.16, "oxygen_bond_angstrom": 2.229, "share_of_its_oxygens_on_Si": 0.27, "share_of_its_oxygens_on_Hf": 0.73}, "In": {"effective_coordination_number": 4.38, "oxygen_bond_angstrom": 2.122, "share_of_its_oxygens_on_Si": 0.74, "share_of_its_oxygens_on_Hf": 0.35}}, "Si_O_Si_bridges": 40, "oxygens_on_one_Si": 16, "O_O_bonds": 0}, "structure_from_the_learned_potentials": {"cell_angstrom": [10.5, 10.5, 29.0], "elements": "Si O O O O Si O Si O O O O O O O O Si O O O O Si Si O Si Si Si Si O O O O O O O O O Si O O O Si Si O O O Si O Si Si Si Si O O Si O O O O O O O Si Si O O Si Si O Si O O O O O O O Hf O O O O O O Hf Hf Hf Hf Hf Hf Hf O O Hf Hf Hf Hf Hf Hf Hf Hf Hf Hf O O O O O Hf O O O Hf O O Hf O O O O O O O O O O O O O Hf O O Hf O O O O O Hf O O O O O Ho In In O O O O O O O In In O O In O Ho O O In", "tags": "00000110011001011111111110001000100000011011111001110100100101001111111022111212111212111222212111111221221221112122111222122212221122221112211211111111111111111111", "positions_angstrom": [[9.438, 1.567, 7.361], [3.667, 6.087, 7.521], [10.252, 8.343, 5.741], [7.912, 2.169, 7.514], [0.241, 3.894, 8.642], [8.846, 7.412, 12.577], [4.612, 1.778, 11.361], [0.986, 3.529, 7.269], [6.335, 0.138, 7.276], [1.466, 3.871, 12.422], [4.924, 6.725, 16.486], [3.45, 8.221, 9.044], [4.907, 9.695, 5.384], [0.624, 1.665, 11.165], [9.073, 8.654, 8.24], [4.274, 2.844, 13.703], [2.001, 5.431, 11.788], [4.894, 8.222, 13.825], [1.092, 5.684, 10.509], [8.25, 0.379, 13.934], [2.216, 7.144, 16.004], [5.034, 5.527, 10.877], [5.911, 2.451, 10.642], [1.939, 6.376, 13.054], [10.308, 5.135, 9.596], [6.342, 1.71, 7.631], [2.511, 9.424, 8.454], [1.383, 8.343, 5.944], [8.886, 7.641, 10.985], [2.467, 2.821, 7.392], [5.47, 8.047, 7.324], [5.261, 2.635, 6.815], [5.854, 1.964, 9.147], [9.355, 0.16, 6.581], [1.267, 4.969, 6.595], [10.402, 2.577, 6.505], [9.43, 6.233, 8.981], [3.481, 10.419, 5.796], [10.253, 1.352, 8.755], [1.87, 10.391, 9.576], [5.245, 6.374, 9.529], [2.72, 5.62, 6.274], [5.172, 9.641, 14.631], [9.72, 4.013, 10.894], [5.686, 6.32, 12.11], [5.939, 4.123, 10.803], [4.303, 1.428, 12.902], [7.583, 8.795, 5.996], [6.082, 9.27, 6.46], [6.051, 7.139, 13.458], [3.45, 6.137, 16.324], [8.837, 8.845, 9.862], [2.229, 6.995, 5.51], [10.011, 9.851, 10.463], [9.071, 9.065, 6.652], [2.196, 9.582, 5.226], [1.216, 9.833, 14.817], [1.453, 8.596, 7.55], [3.56, 4.339, 5.608], [7.469, 9.665, 10.265], [3.37, 10.364, 7.436], [9.944, 8.213, 13.4], [4.518, 7.212, 8.333], [3.714, 2.834, 6.295], [9.632, 2.807, 13.162], [2.803, 0.86, 13.221], [0.087, 2.989, 11.9], [2.416, 0.351, 14.779], [3.797, 10.163, 15.299], [0.443, 0.56, 9.967], [7.281, 2.053, 11.401], [3.457, 1.497, 5.365], [0.296, 9.807, 21.748], [3.801, 2.033, 21.956], [2.101, 3.412, 20.031], [2.04, 8.636, 20.143], [4.027, 3.419, 18.03], [7.299, 0.561, 23.337], [7.392, 8.716, 18.113], [7.295, 9.807, 21.75], [7.492, 6.166, 17.771], [5.541, 0.695, 20.005], [1.959, 0.58, 19.47], [5.547, 6.968, 23.768], [7.309, 10.095, 19.63], [3.799, 0.559, 23.335], [8.182, 2.254, 14.929], [7.298, 4.839, 19.632], [0.261, 4.675, 19.602], [2.047, 8.398, 22.232], [9.048, 3.151, 22.252], [9.046, 4.525, 23.721], [2.049, 1.711, 23.772], [8.893, 2.278, 18.075], [5.548, 8.398, 22.232], [9.113, 7.433, 18.406], [1.905, 7.339, 18.513], [5.701, 7.506, 18.204], [5.583, 2.092, 18.467], [3.838, 9.996, 19.557], [3.726, 4.702, 19.613], [7.297, 5.817, 23.347], [3.797, 5.818, 23.346], [5.468, 5.953, 19.461], [9.047, 6.967, 23.767], [5.546, 9.772, 23.699], [6.356, 2.405, 15.965], [2.045, 4.525, 23.721], [5.549, 3.15, 22.253], [7.209, 0.945, 18.15], [5.516, 3.444, 20.134], [7.055, 3.538, 13.76], [0.297, 5.817, 23.345], [0.327, 8.704, 18.165], [3.796, 4.558, 21.767], [0.298, 0.561, 23.335], [9.036, 8.698, 20.108], [3.517, 4.838, 15.282], [9.093, 1.03, 16.365], [0.296, 4.559, 21.766], [5.547, 4.526, 23.721], [7.298, 4.56, 21.766], [1.99, 5.952, 19.984], [0.298, 2.036, 21.957], [9.05, 9.77, 23.7], [2.046, 6.967, 23.766], [8.965, 3.721, 16.02], [3.798, 7.281, 21.95], [0.297, 7.281, 21.949], [9.048, 8.396, 22.232], [9.314, 0.73, 19.396], [0.218, 6.119, 18.078], [2.05, 3.15, 22.252], [9.049, 1.71, 23.774], [7.297, 7.28, 21.949], [7.3, 2.035, 21.958], [0.247, 3.182, 18.136], [7.242, 3.483, 18.201], [0.325, 9.98, 19.716], [5.55, 1.71, 23.774], [2.049, 9.772, 23.701], [5.633, 8.684, 20.012], [8.997, 5.966, 19.869], [3.793, 9.806, 21.747], [2.244, 2.167, 18.036], [2.346, 3.394, 14.311], [7.992, 4.149, 12.115], [3.516, 5.135, 11.257], [6.394, 6.02, 14.575], [3.774, 8.379, 18.262], [9.012, 3.431, 20.067], [3.034, 5.689, 17.825], [2.082, 1.783, 15.574], [4.042, 0.796, 17.995], [8.45, 9.62, 15.697], [7.53, 0.016, 12.103], [5.412, 0.282, 13.359], [6.372, 9.468, 15.626], [5.488, 4.008, 15.041], [7.373, 8.065, 13.096], [8.302, 5.747, 15.693], [9.15, 7.717, 16.163], [8.794, 5.856, 13.048], [1.173, 7.832, 14.372]]}, "structure_after_r2SCAN": {"cell_angstrom": [10.5, 10.5, 29.0], "elements": "Si O O O O Si O Si O O O O O O O O Si O O O O Si Si O Si Si Si Si O O O O O O O O O Si O O O Si Si O O O Si O Si Si Si Si O O Si O O O O O O O Si Si O O Si Si O Si O O O O O O O Hf O O O O O O Hf Hf Hf Hf Hf Hf Hf O O Hf Hf Hf Hf Hf Hf Hf Hf Hf Hf O O O O O Hf O O O Hf O O Hf O O O O O O O O O O O O O Hf O O Hf O O O O O Hf O O O O O Ho In In O O O O O O O In In O O In O Ho O O In", "tags": "00000110011001011111111110001000100000011011111001110100100101001111111022111212111212111222212111111221221221112122111222122212221122221112211211111111111111111111", "positions_angstrom": [[9.438, 1.567, 7.361], [3.667, 6.087, 7.521], [10.252, 8.343, 5.741], [7.912, 2.169, 7.514], [0.241, 3.894, 8.642], [8.968, 7.523, 12.431], [4.721, 1.848, 11.35], [0.986, 3.529, 7.269], [6.335, 0.138, 7.276], [1.59, 3.866, 12.272], [5.174, 6.987, 16.2], [3.45, 8.221, 9.044], [4.907, 9.695, 5.384], [0.668, 1.678, 11.12], [9.073, 8.654, 8.24], [4.399, 2.906, 13.698], [2.018, 5.502, 11.781], [5.031, 8.293, 13.699], [1.194, 5.729, 10.428], [8.315, 0.472, 13.848], [2.515, 7.484, 15.78], [5.105, 5.605, 10.883], [5.995, 2.517, 10.612], [1.78, 6.28, 13.146], [10.37, 5.177, 9.571], [6.342, 1.71, 7.631], [2.511, 9.424, 8.454], [1.383, 8.343, 5.944], [8.735, 7.672, 10.854], [2.467, 2.821, 7.392], [5.47, 8.047, 7.324], [5.261, 2.635, 6.815], [5.86, 1.999, 9.131], [9.355, 0.16, 6.581], [1.267, 4.969, 6.595], [10.402, 2.577, 6.505], [9.43, 6.233, 8.981], [3.481, 10.419, 5.796], [10.253, 1.352, 8.755], [1.846, 10.36, 9.579], [5.281, 6.398, 9.502], [2.72, 5.62, 6.274], [5.218, 9.69, 14.568], [9.809, 4.082, 10.871], [5.902, 6.404, 12.028], [5.98, 4.188, 10.767], [4.402, 1.502, 12.883], [7.583, 8.795, 5.996], [6.082, 9.27, 6.46], [6.223, 7.235, 13.391], [3.703, 6.41, 16.017], [8.765, 8.923, 9.819], [2.229, 6.995, 5.51], [9.94, 9.902, 10.465], [9.071, 9.065, 6.652], [2.196, 9.582, 5.226], [1.204, 10.052, 14.718], [1.453, 8.596, 7.55], [3.56, 4.339, 5.608], [7.41, 9.773, 10.189], [3.37, 10.364, 7.436], [10.193, 8.352, 12.955], [4.518, 7.212, 8.333], [3.714, 2.834, 6.295], [9.753, 2.863, 13.093], [2.897, 0.936, 13.102], [0.189, 3.028, 11.826], [2.463, 0.486, 14.652], [3.818, 10.22, 15.171], [0.434, 0.556, 9.966], [7.397, 2.14, 11.31], [3.457, 1.497, 5.365], [0.725, 10.164, 21.37], [4.229, 2.39, 21.578], [2.547, 3.762, 19.64], [2.462, 9.007, 19.772], [4.487, 3.788, 17.587], [7.728, 0.918, 22.959], [7.961, 9.147, 17.646], [7.724, 10.163, 21.372], [7.873, 6.58, 17.413], [5.952, 1.027, 19.64], [2.375, 0.934, 19.082], [5.976, 7.324, 23.39], [7.756, 10.456, 19.289], [4.227, 0.916, 22.958], [8.431, 2.391, 14.726], [7.651, 5.224, 19.27], [0.711, 5.011, 19.243], [2.476, 8.755, 21.855], [9.476, 3.508, 21.874], [9.474, 4.882, 23.344], [2.477, 2.068, 23.394], [9.33, 2.672, 17.769], [5.976, 8.754, 21.854], [9.558, 7.727, 18.08], [2.32, 7.69, 18.174], [6.115, 7.928, 17.724], [6.005, 2.431, 18.072], [4.253, 10.361, 19.181], [4.159, 5.068, 19.236], [7.725, 6.174, 22.969], [4.225, 6.175, 22.968], [5.843, 6.343, 19.006], [9.475, 7.323, 23.39], [5.974, 10.129, 23.322], [6.602, 2.547, 15.866], [2.474, 4.882, 23.343], [5.977, 3.506, 21.875], [7.673, 1.343, 17.889], [5.93, 3.824, 19.751], [7.175, 3.645, 13.633], [0.726, 6.174, 22.968], [0.73, 9.02, 17.801], [4.224, 4.914, 21.389], [0.727, 0.918, 22.958], [9.457, 9.028, 19.74], [3.736, 5.108, 14.995], [9.408, 1.255, 16.111], [0.725, 4.916, 21.388], [5.976, 4.882, 23.343], [7.726, 4.916, 21.388], [2.412, 6.326, 19.673], [0.726, 2.392, 21.579], [9.479, 10.127, 23.323], [2.475, 7.324, 23.388], [9.28, 3.901, 15.755], [4.226, 7.638, 21.573], [0.725, 7.637, 21.571], [9.476, 8.753, 21.855], [9.768, 1.082, 19.072], [0.632, 6.436, 17.737], [2.478, 3.506, 21.874], [9.477, 2.066, 23.396], [7.726, 7.637, 21.572], [7.728, 2.392, 21.58], [0.697, 3.543, 17.765], [7.664, 3.899, 17.837], [0.752, 10.323, 19.346], [5.979, 2.067, 23.397], [2.477, 10.129, 23.323], [6.135, 9.027, 19.547], [9.392, 6.303, 19.517], [4.221, 10.163, 21.37], [2.676, 2.528, 17.704], [2.491, 3.637, 14.195], [8.044, 4.312, 11.985], [3.596, 5.318, 11.361], [6.622, 6.094, 14.465], [4.179, 8.729, 17.912], [9.445, 3.777, 19.687], [3.308, 5.936, 17.508], [2.247, 1.971, 15.416], [4.457, 1.149, 17.632], [8.568, 9.836, 15.655], [7.57, 0.089, 12.036], [5.517, 0.353, 13.338], [6.399, 9.473, 15.622], [5.65, 4.119, 14.989], [7.546, 8.176, 13.087], [8.59, 5.897, 15.416], [9.621, 7.883, 15.718], [8.943, 5.976, 12.951], [0.998, 8.005, 14.459]]}, "notes_on_the_results": {"known_limit": "Where our DFT code holds a lanthanide's 4f shell in the core, it uses pslibrary's PAW files with an added f projector. That projector was set by agreement with VASP, so a repeat in VASP isn't wholly independent. "}, "run_times": ["melt and quench of 2 cells with the learned potential PET-MAD, 64 runs (164 atoms): 1,989 to 6,169 s each on 4 vCPUs (AMD EPYC, Intel Xeon).", "r²SCAN relaxation in our DFT code, 128 runs (164 atoms): 141 to 1,187 s each on 16 vCPUs (AMD EPYC, Intel Xeon).", "HSE06 single point in our DFT code, 4 runs (164 atoms): 423 to 1,317 s each on 16 vCPUs (AMD EPYC, Intel Xeon)."]}